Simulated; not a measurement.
{"formula": "Sr3AlSbO7", "space_group": "I4mm", "property": "Mössbauer parameters", "of": {"nucleus": "121Sb"}, "method": {"name": "r²SCAN", "program": "dft", "known_error": "In our tests its isomer shifts missed 16 measured ones by 0.5 mm/s on average, and its quadrupole couplings missed 83 measured ones of various elements, three of them Sb's, by 10% in the median."}, "notes": ["The parameters are for atoms at rest. Velocities are for the γ ray of 37.13 keV. The coupling is eQVzz, for the ground level's tabulated quadrupole moment Q of −543 mb (Stone, IAEA, INDC(NDS)-0833, 2021).", "The isomer shift is against InSb, from the density at the nucleus by a straight line that is fitted to the measured shifts of 16 sites. In our tests that line put InSb itself at +0.47 mm/s, and not at zero. How well it ranks similar crystals hasn't been tested.", "Spin–orbit coupling is left out, which can move the gradients at and beside Sb. In our tests it moved some heavy elements' by next to nothing, and Bi's in Bi₂Se₃ by over half.", "The remaining notes are on the crystal's structure and ground state.", "The gap in r²SCAN is typically 20 to 30% too narrow, by our tests."], "values": {"sites": {"Sb": {"isomer_shift_mm_per_s": 8.83, "quadrupole_coupling_mm_per_s": 6.27, "Vzz_1e21_V_per_m2": -14.3, "asymmetry": 0, "Vzz_axis": "along c (towards a neighbouring O)"}}}, "structure": {"cell": {"a": 3.881, "c": 20.922}, "sites": [["Sr", "2a", 0, 0, 0], ["Sr", "2a", 0, 0, 0.1633], ["Sr", "2a", 0, 0, 0.3734], ["Al", "2a", 0, 0, 0.5749], ["Sb", "2a", 0, 0, 0.7774], ["O", "2a", 0, 0, 0.4859], ["O", "2a", 0, 0, 0.6859], ["O", "2a", 0, 0, 0.8732], ["O", "4b", 0, 0.5, 0.0837], ["O", "4b", 0, 0.5, 0.2829]], "relaxed_in": "r²SCAN", "starting_structure": "a calculated one, made by putting other elements into a structure from the Materials Project or the Crystallography Open Database and relaxing it with the learned potential PET-OMat"}, "ground_state": {"method": "r²SCAN", "program": "dft", "energy_above_hull_meV_per_atom": 50, "magnetic_order": "none"}, "notes_on_the_results": {"notes": ["By Löwdin's projections, Sb's valence shell holds 0.88 s and 1.77 p electrons, of which the p orbital along the axis of Vzz holds 0.61 electrons, and the two across it 0.58 each on average. These counts move charge from anions to cations, so they compare only between sites with like neighbours, and to about 0.03 electron. In our tests an imbalance of under 0.2 electron followed the gradient poorly. In a few test crystals an s electron was worth about −19 mm/s of shift, and a p electron +1."]}, "run_times": {"this_property": ["r²SCAN single point with electric field gradients (12 atoms, 256 k-points): 15 s on 4 vCPUs (AMD EPYC).", "r²SCAN single point (12 atoms, 256 k-points): 17 s on 4 vCPUs (AMD EPYC).", "Together these used 2.1 vCPU-minutes."]}}